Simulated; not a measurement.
{"formula": "PaOSeCl", "space_group": "R3m", "property": "spin–orbit splittings at the band edges", "method": {"name": "r²SCAN with spin–orbit coupling", "program": "dft", "known_error": "In our tests on 11 semiconductors with no atom heavier than tellurium, r²SCAN's split-off energies were typically 5% under the measured ones (in Carrier and Wei, arXiv:cond-mat/0403409), while its gaps are usually too narrow, and its spin splittings have had only one test against measurement (Sakano et al., arXiv:1205.3005)."}, "notes": ["The bands, and so the gap, were made self-consistent with spin–orbit coupling, with no atom moved.", "Coordinates of k are in the reciprocal axes of the conventional cell.", "The remaining notes are on the crystal's structure and ground state.", "Few compounds of Pa have been made, so a missing competing phase is likelier than usual.", "Where empty 5f levels set the gap, that in r²SCAN+rVV10 can be far narrower than a hybrid functional's, and we haven't tested it against measurement.", "With spin–orbit coupling a gap in r²SCAN+rVV10 is usually too narrow, so it needn't be nearer the real one than the gap without."], "values": {"r²SCAN_gap_without_the_coupling_eV": 1.46, "r²SCAN_gap_with_the_coupling_eV": 1.14, "valence_top_at": "Γ", "conduction_bottom_at": "near k = (0.33, 0.35, 0.19)", "valence_spin_splitting_meV": 0, "valence_spin_splitting_coefficient_α_eV_Å": "under 0.05", "conduction_spin_splitting_meV": 220}, "structure": {"cell": {"a": 3.835, "c": 20.481}, "sites": [["Pa", "3a", 0, 0, 0], ["O", "3a", 0, 0, 0.3242], ["Se", "3a", 0, 0, 0.7564], ["Cl", "3a", 0, 0, 0.5693]], "relaxed_in": "r²SCAN+rVV10", "starting_structure": "a calculated one from the Alexandria database"}, "ground_state": {"method": "r²SCAN+rVV10", "program": "dft", "energy_above_hull_meV_per_atom": 0, "magnetic_order": "none"}, "notes_on_the_results": {"notes": ["Without the coupling, neither edge is a threefold level that lies clear of the other bands, so no split-off energy is given.", "Spins at the valence edge: the band's two branches lie within 1 meV of each other. Near Γ they have no splitting that is linear in k, or one with a coefficient under 0.05 eV Å. The fit gives about 0.006, which is too small to be resolved here.", "Spins at the conduction edge: the band's two branches lie 216 meV apart, with their spins along [0 0 1]. The edge is a valley away from the k-points at which time reversal makes them meet, so it has no linear coefficient. Of such points the band comes nearest to the edge at the zone-boundary point k = (0.5, 0, 0.5), 164 meV higher, near which its branches part by 2αk, with α of 0.30 eV Å along [0 1 0], 0.19 roughly along [2 1 0], and next to nothing at right angles to both."]}, "run_times": {"this_property": ["r²SCAN single point, 2 runs (4 atoms): 7 s (108 k-points) and 11 s (500 k-points) on 4 vCPUs (Intel Xeon).", "r²SCAN single point with band energies, 2 runs (4 atoms, 108 k-points): 8 s (bands at 29 k-points) and 11 s (bands at 81 k-points) on 4 vCPUs (Intel Xeon).", "r²SCAN+SOC single point with band energies (4 atoms, 108 k-points, with a search for the band edges over many further k-points): 4 s on 16 vCPUs (AMD EPYC).", "Together these used 3.5 vCPU-minutes."]}}